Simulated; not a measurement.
{"series": "Ions by the loss of GeH3 from GeHₙ(GeH3), in the gas", "what_changes": "the number of H ligands, n", "about": "These values are gathered from the members' own records, and the series may have further members that aren't given here. A pair of members is compared in the methods that have both. The methods disagree on it if two put it in opposite orders, each by more than any stated margin, and it's otherwise too close to tell if one is within that margin. Signs are counted likewise. A percentage is null where the mean size is within the margin. Agreement between methods doesn't show that they're right.", "quantities": [{"quantity": "the threshold at 0 K of dissociative attachment, with the electron on what is lost, in eV", "methods_and_checks": ["A threshold is the least energy that an electron has to bring for the parts at rest, with no barrier or resonance calculated, and a negative one means that the step gives out energy. Single points in PySCF, in a triple-zeta basis with diffuse functions (quadruple zeta for CCSD(T)), on ωB97X-D3(BJ) structures, with a shared spin–orbit shift and, unless the value is vertical, zero-point energy. A member may never have been made. Each ion has the lowest form that any start reached. Other isomers weren't searched for, and may lie lower. Thresholds of attachment aren't checked against measurements."], "members": [{"member": "e⁻ + GeH(GeH3) → GeH + GeH3⁻", "ωB97M-V": 0.64, "PBE0-D3(BJ)": 0.76, "r²SCAN-D4": 0.69, "B2GP-PLYP-D3(BJ)": 0.85, "CCSD(T)": 0.72}, {"member": "e⁻ + GeH2(GeH3) → GeH2 + GeH3⁻", "ωB97M-V": 0.17, "PBE0-D3(BJ)": 0.45, "r²SCAN-D4": 0.49, "B2GP-PLYP-D3(BJ)": 0.48, "CCSD(T)": 0.3}], "agreement": {"margin": 0.05, "all methods": {"on_each_member's_sign": {"agree": 2, "disagree": 0}, "on_each_pair's_order": {"agree": 1, "disagree": 0}}, "PBE0-D3(BJ) against ωB97M-V": {"on_each_member's_sign": {"agree": 2, "disagree": 0}, "on_each_pair's_order": {"agree": 1, "disagree": 0}, "mean_difference": 0.2, "mean_absolute_difference_as_percent_of_the_mean_size": 49.4, "mean_absolute_difference_in_changes_between_members_as_percent_of_their_mean_size": 34.0}, "r²SCAN-D4 against ωB97M-V": {"on_each_member's_sign": {"agree": 2, "disagree": 0}, "on_each_pair's_order": {"agree": 1, "disagree": 0}, "mean_difference": 0.185, "mean_absolute_difference_as_percent_of_the_mean_size": 45.7, "mean_absolute_difference_in_changes_between_members_as_percent_of_their_mean_size": 57.4}, "B2GP-PLYP-D3(BJ) against ωB97M-V": {"on_each_member's_sign": {"agree": 2, "disagree": 0}, "on_each_pair's_order": {"agree": 1, "disagree": 0}, "mean_difference": 0.26, "mean_absolute_difference_as_percent_of_the_mean_size": 64.2, "mean_absolute_difference_in_changes_between_members_as_percent_of_their_mean_size": 21.3}, "CCSD(T) against ωB97M-V": {"on_each_member's_sign": {"agree": 2, "disagree": 0}, "on_each_pair's_order": {"agree": 1, "disagree": 0}, "mean_difference": 0.105, "mean_absolute_difference_as_percent_of_the_mean_size": 25.9, "mean_absolute_difference_in_changes_between_members_as_percent_of_their_mean_size": 10.6}}}, {"quantity": "the threshold at 0 K of dissociative ionisation, in eV", "methods_and_checks": ["A threshold is the least energy that an electron has to bring for the parts at rest, with no barrier or resonance calculated, and a negative one means that the step gives out energy. Single points in PySCF, in a triple-zeta basis with diffuse functions (quadruple zeta for CCSD(T)), on ωB97X-D3(BJ) structures, with a shared spin–orbit shift and, unless the value is vertical, zero-point energy. A member may never have been made. Each ion has the lowest form that any start reached. Other isomers weren't searched for, and may lie lower. The check that follows covers only the members that are marked as within it. On 16 measured thresholds of dissociative ionisation (of halomethanes, three hydrides and three carbonyls), ωB97M-V is off by a mean of 0.25 eV (2.1%), which passes the limit of 3% that was set beforehand, as do its trends."], "members": [{"member": "e⁻ + GeH(GeH3) → GeH⁺ + GeH3 + 2 e⁻", "ωB97M-V": 9.95, "PBE0-D3(BJ)": 10.18, "r²SCAN-D4": 10.26, "B2GP-PLYP-D3(BJ)": 10.1, "CCSD(T)": 10.1}, {"member": "e⁻ + GeH2(GeH3) → GeH2⁺ (as loosely held pieces) + GeH3 + 2 e⁻", "note": "GeH2⁺ has 2 stretched or broken Ge–H bonds (2.19 Å) and 1 new H–H contact at a bonding distance (0.77 Å). Without the long bonds, its pieces are Ge (Hirshfeld charge +0.82) and H2 (Hirshfeld charge +0.18). So this value isn't comparable with an intact ion's.", "ωB97M-V": 10.54, "PBE0-D3(BJ)": 10.82, "r²SCAN-D4": 10.97, "B2GP-PLYP-D3(BJ)": 10.75, "CCSD(T)": 10.8}, {"member": "e⁻ + Ge2H6 → GeH3⁺ + GeH3 + 2 e⁻", "ωB97M-V": 10.8, "PBE0-D3(BJ)": 10.94, "r²SCAN-D4": 10.99, "B2GP-PLYP-D3(BJ)": 10.91, "CCSD(T)": 10.95}], "agreement": {"margin": 0.05, "all methods": {"on_each_member's_sign": {"agree": 3, "disagree": 0}, "on_each_pair's_order": {"agree": 2, "disagree": 0, "too_close_to_tell": 1}}, "PBE0-D3(BJ) against ωB97M-V": {"on_each_member's_sign": {"agree": 3, "disagree": 0}, "on_each_pair's_order": {"agree": 3, "disagree": 0}, "mean_difference": 0.217, "mean_absolute_difference_as_percent_of_the_mean_size": 2.1, "mean_absolute_difference_in_changes_between_members_as_percent_of_their_mean_size": 16.5}, "r²SCAN-D4 against ωB97M-V": {"on_each_member's_sign": {"agree": 3, "disagree": 0}, "on_each_pair's_order": {"agree": 2, "disagree": 0, "too_close_to_tell": 1}, "mean_difference": 0.31, "mean_absolute_difference_as_percent_of_the_mean_size": 3.0, "mean_absolute_difference_in_changes_between_members_as_percent_of_their_mean_size": 28.2}, "B2GP-PLYP-D3(BJ) against ωB97M-V": {"on_each_member's_sign": {"agree": 3, "disagree": 0}, "on_each_pair's_order": {"agree": 3, "disagree": 0}, "mean_difference": 0.157, "mean_absolute_difference_as_percent_of_the_mean_size": 1.5, "mean_absolute_difference_in_changes_between_members_as_percent_of_their_mean_size": 11.8}, "CCSD(T) against ωB97M-V": {"on_each_member's_sign": {"agree": 3, "disagree": 0}, "on_each_pair's_order": {"agree": 3, "disagree": 0}, "mean_difference": 0.187, "mean_absolute_difference_as_percent_of_the_mean_size": 1.8, "mean_absolute_difference_in_changes_between_members_as_percent_of_their_mean_size": 12.9}}}, {"quantity": "the threshold at 0 K of dissociative attachment, with the electron on what remains, in eV", "methods_and_checks": ["A threshold is the least energy that an electron has to bring for the parts at rest, with no barrier or resonance calculated, and a negative one means that the step gives out energy. Single points in PySCF, in a triple-zeta basis with diffuse functions (quadruple zeta for CCSD(T)), on ωB97X-D3(BJ) structures, with a shared spin–orbit shift and, unless the value is vertical, zero-point energy. A member may never have been made. Each ion has the lowest form that any start reached. Other isomers weren't searched for, and may lie lower. Thresholds of attachment aren't checked against measurements."], "members": [{"member": "e⁻ + GeH(GeH3) → GeH⁻ + GeH3", "ωB97M-V": 1.21, "PBE0-D3(BJ)": 1.12, "r²SCAN-D4": 0.92, "B2GP-PLYP-D3(BJ)": 1.29, "CCSD(T)": 1.17}, {"member": "e⁻ + GeH2(GeH3) → GeH2⁻ + GeH3", "ωB97M-V": 0.79, "PBE0-D3(BJ)": 0.86, "r²SCAN-D4": 0.77, "B2GP-PLYP-D3(BJ)": 0.98, "CCSD(T)": 0.85}, {"member": "e⁻ + Ge2H6 → GeH3⁻ + GeH3", "ωB97M-V": 1.27, "PBE0-D3(BJ)": 1.36, "r²SCAN-D4": 1.25, "B2GP-PLYP-D3(BJ)": 1.49, "CCSD(T)": 1.37}], "agreement": {"margin": 0.05, "all methods": {"on_each_member's_sign": {"agree": 3, "disagree": 0}, "on_each_pair's_order": {"agree": 3, "disagree": 0}}, "PBE0-D3(BJ) against ωB97M-V": {"on_each_member's_sign": {"agree": 3, "disagree": 0}, "on_each_pair's_order": {"agree": 3, "disagree": 0}, "mean_difference": 0.0233, "mean_absolute_difference_as_percent_of_the_mean_size": 7.6, "mean_absolute_difference_in_changes_between_members_as_percent_of_their_mean_size": 37.5}, "r²SCAN-D4 against ωB97M-V": {"on_each_member's_sign": {"agree": 3, "disagree": 0}, "on_each_pair's_order": {"agree": 3, "disagree": 0}, "mean_difference": -0.11, "mean_absolute_difference_as_percent_of_the_mean_size": 10.1, "mean_absolute_difference_in_changes_between_members_as_percent_of_their_mean_size": 56.2}, "B2GP-PLYP-D3(BJ) against ωB97M-V": {"on_each_member's_sign": {"agree": 3, "disagree": 0}, "on_each_pair's_order": {"agree": 3, "disagree": 0}, "mean_difference": 0.163, "mean_absolute_difference_as_percent_of_the_mean_size": 15.0, "mean_absolute_difference_in_changes_between_members_as_percent_of_their_mean_size": 29.2}, "CCSD(T) against ωB97M-V": {"on_each_member's_sign": {"agree": 3, "disagree": 0}, "on_each_pair's_order": {"agree": 3, "disagree": 0}, "mean_difference": 0.04, "mean_absolute_difference_as_percent_of_the_mean_size": 6.1, "mean_absolute_difference_in_changes_between_members_as_percent_of_their_mean_size": 29.2}}}]}